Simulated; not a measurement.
{"formula": "LaNiSi", "space_group": "I4_1md", "property": "plasma frequency and Fermi velocity", "method": {"name": "r²SCAN", "program": "The DFT code and BoltzTraP2 26.3.1", "known_error": "In our tests on 28 metals, its plasma frequencies missed the measured ones by 13% in the median and were mostly too high, most of all in the magnets Fe and FeSn, at 1.7 and 2.6 times the measured."}, "notes": ["BoltzTraP2 interpolated the bands from 387 irreducible k-points. The sums over the Fermi surface are at 300 K, without spin–orbit coupling. The plasma frequency is Drude's, unscreened. All electrons are taken to have one mean free path λ, which isn't calculated. Correlations that make electrons heavier are left out.", "The remaining notes are on the crystal's structure and ground state.", "A real form can lie above another if it is made at high pressure or temperature. DFT can also misrank two forms, as r²SCAN puts rutile above anatase, and hcp Co above bcc."], "caution": "The crystal's structure or ground state is in some doubt; see the notes after the results.", "values": {"plasma_frequency_eV": 2.72, "rms_fermi_velocity_1e5_m_per_s": 2.66, "resistivity_times_mean_free_path_1e-16_ohm_m2": 20.6, "lowest_plasma_frequency_eV": 2.24, "highest_plasma_frequency_eV": 2.94, "resistivity_times_mean_free_path_along_best_axis_1e-16_ohm_m2": 17.3, "resistivity_times_mean_free_path_along_worst_axis_1e-16_ohm_m2": 33.2}, "structure": {"cell": {"a": 4.193, "c": 13.943}, "sites": [["La", "4a", 0, 0, 0], ["Ni", "4a", 0, 0, 0.4097], ["Si", "4a", 0, 0, 0.5793]], "relaxed_in": "r²SCAN", "starting_structure": "a calculated one from the Materials Project"}, "ground_state": {"method": "r²SCAN", "program": "dft", "energy_above_hull_meV_per_atom": 26, "magnetic_order": "none"}, "notes_on_the_results": {"notes": ["The plasma frequency is 2.94 eV in the ab plane and 2.24 along c, with a root mean square of 2.72.", "The resistivity times λ is 17.3 × 10⁻¹⁶ Ω m² in the ab plane and 33.2 along c, with a harmonic mean of 20.6.", "The remaining notes are on the crystal's structure and ground state.", "The crystal lies 26 meV per atom above another structure of this formula, one from Alexandria in space group P2_13."]}, "run_times": {"this_property": ["r²SCAN single point with band energies, 2 runs (6 atoms, 400 k-points): 13 s (bands at 65 k-points) and 16 s (bands at 161 k-points) on 4 vCPUs (AMD EPYC).", "r²SCAN single point with band energies, 3 runs (6 atoms, 400 k-points): from 10 s (bands at 320 k-points) to 14 s (bands at 387 k-points) on 16 vCPUs (AMD EPYC), summing to 37 s.", "BoltzTraP2, band interpolation and Boltzmann transport, 3 runs (6 atoms, 7 bands): from 3 s (65 irreducible k-points) to 4 s (387 irreducible k-points) on 4 vCPUs (Intel Xeon), summing to 10 s.", "Together these used 12 vCPU-minutes."]}}